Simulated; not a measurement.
{"formula": "WNi4Pd", "space_group": "F-43m", "property": "plasma frequency and Fermi velocity", "method": {"name": "r²SCAN", "program": "The DFT code and BoltzTraP2 26.3.1", "known_error": "In our tests on 28 metals, its plasma frequencies missed the measured ones by 13% in the median and were mostly too high, most of all in the magnets Fe and FeSn, at 1.7 and 2.6 times the measured."}, "notes": ["BoltzTraP2 interpolated the bands from 104 irreducible k-points. The sums over the Fermi surface are at 300 K, without spin–orbit coupling. The plasma frequency is Drude's, unscreened. All electrons are taken to have one mean free path λ, which isn't calculated. Correlations that make electrons heavier are left out.", "These are the figures of the magnetic order that is given, and can change much with that order."], "caution": "The crystal's structure or ground state is in some doubt; see the notes after the results.", "values": {"plasma_frequency_eV": 3.29, "rms_fermi_velocity_1e5_m_per_s": 2.5, "resistivity_times_mean_free_path_1e-16_ohm_m2": 12.0, "spin_polarisation_of_current_percent": 5}, "structure": {"cell": {"a": 6.563}, "sites": [["W", "4a", 0, 0, 0], ["Ni", "16e", 0.6251, 0.6251, 0.6251], ["Pd", "4c", 0.25, 0.25, 0.25]], "relaxed_in": "r²SCAN", "starting_structure": "a calculated one from the Alexandria database"}, "ground_state": {"method": "r²SCAN", "program": "dft", "energy_above_hull_meV_per_atom": 35, "magnetic_order": "ferromagnetic", "kind_of_order_is_decided_in_this_method": false}, "notes_on_the_results": {"notes": ["The mean plasma frequency is 2.38 eV for the majority spin and 2.27 eV for the minority spin, which add in squares. In these sums the two spins have 0.38 and 0.40 states per eV and atom, with root-mean-square velocities of 2.60 and 2.40 × 10⁵ m/s. With one relaxation time, the current's spin polarisation is 5%, in favour of the majority spin.", "The remaining notes are on the crystal's structure and ground state.", "The magnetic order is undecided, since the lowest states are too close to rank with confidence. DFT often gives a metal weak moments that the real one lacks, so this one's may not be real."]}, "run_times": {"this_property": ["r²SCAN single point with band energies, 2 runs (6 atoms, 11×11×11 k-mesh, spin-polarised): 19 s (bands at 45 k-points) and 26 s (bands at 104 k-points) on 4 vCPUs (AMD EPYC).", "r²SCAN single point with band energies (6 atoms, 11×11×11 k-mesh, bands at 320 k-points, spin-polarised): 19 s on 16 vCPUs (AMD EPYC).", "BoltzTraP2, band interpolation and Boltzmann transport, 2 runs (6 atoms, 11 bands): 9 s (45 irreducible k-points) and 10 s (104 irreducible k-points) on 4 vCPUs (AMD EPYC).", "Together these used 9.3 vCPU-minutes."]}}